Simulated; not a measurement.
{"formula": "La2Pd6As3", "space_group": "P-62m", "property": "relaxed structure and formation energy", "method": {"name": "r²SCAN", "program": "dft", "known_error": "On compounds other than oxides and halides in our tests, it missed measured formation enthalpies by 0.06 eV per atom and volumes by 1.6% on average. Its competing phases and elements may have used any of our builds. Put on one zero, their energies agreed within 0.13 meV per atom in nine of ten, but about one magnetic run in fifty ended in another state."}, "notes": ["A learned potential took the relaxation's first steps, and DFT finished it. No distortion of lower symmetry was looked for, except any that an order of spins or orbitals brings, so the crystal may be unstable against one.", "The hull is built from a list of measured and predicted phases of these elements, in the same method. Most of those were relaxed by a learned potential and then loosely by DFT, which in a few left the potential's cell as it was.", "In our tests the cohesive energies of 22 transition metals missed by 0.4 eV per atom on average, and a compound carries its elements' errors in proportion.", "The states at the Fermi level are averaged over about 0.1 eV.", "A label such as Pd1 counts that element's sites, in the structure's order.", "The formation energy is relative to double hcp La, fcc Pd (ferromagnetic in r²SCAN, unlike the real metal; the moments lower that metal by about 10 meV per Pd atom) and black As (not its usual form).", "Our list of phases has no other structure of this formula, so none was compared."], "values": {"formation_energy_eV_per_atom": -0.914, "energy_above_hull_meV_per_atom": 10, "cohesive_energy_eV_per_atom": 4.65, "band_gap_eV": 0.0, "states_at_fermi_level_per_eV_per_atom": 0.33, "unenhanced_sommerfeld_coefficient_mJ_per_K2_per_mol_of_atoms": 0.78, "density_g_per_cm3": 8.91, "volume_Å3_per_atom": 19.34, "magnetic_order": "none", "dimensions_of_bonding": 3, "is_polar": false, "nearest_neighbours_Å": {"Pd–As": 2.48, "La–Pd": 3.08}, "neighbours": {"La": "9 Pd (3 at 3.08 and 6 at 3.42 Å) and 6 As at 3.24 Å [LaAs₆ trigonal prism]", "Pd1": "2 As at 2.48 Å, 6 Pd (2 at 2.71 and 4 at 2.96 Å) and 2 La at 3.08 Å", "Pd2": "3 As (1 at 2.50 and 2 at 2.53 Å), 4 Pd at 2.96 Å and 4 La at 3.42 Å [distorted PdAs₃ trigonal plane]", "As": "5 Pd (2 at 2.48, 1 at 2.50 and 2 at 2.53 Å) and 4 La at 3.24 Å"}, "lowest_mixture_of_other_formulas": [{"formula": "LaPd4As2", "space_group": "P4_2/mnm", "share_of_atoms": 0.707, "formation_energy_eV_per_atom": -0.829, "structure_is_from": "Alexandria"}, {"formula": "LaPdAs", "space_group": "P6_3/mmc", "share_of_atoms": 0.182, "formation_energy_eV_per_atom": -1.398, "structure_is_from": "the Materials Project"}, {"formula": "La2Pd8As", "space_group": "Amm2", "share_of_atoms": 0.111, "formation_energy_eV_per_atom": -0.758, "structure_is_by_analogy": true}], "energy_above_that_mixture_meV_per_atom": 10}, "structure": {"cell": {"a": 7.497, "c": 4.369}, "sites": [["La", "2c", "1/3", "2/3", 0], ["Pd", "3f", 0.2083, 0, 0], ["Pd", "3g", 0.699, 0, 0.5], ["As", "3g", 0.3656, 0, 0.5]], "relaxed_in": "r²SCAN", "before_relaxation": {"source": "a calculated one from the Open Quantum Materials Database", "space_group": "P-62m", "cell": {"a": 7.529, "c": 4.372}, "sites": [["La", "2c", "1/3", "2/3", 0], ["Pd", "3f", 0.2088, 0, 0], ["Pd", "3g", 0.6994, 0, 0.5], ["As", "3g", 0.3675, 0, 0.5]]}}, "notes_on_the_results": {"notes": ["Through its 6 As, La shares faces with 2 La, edges with 3 La and 9 Pd, and corners with 6 La (La–As–La 144°) and 12 Pd. Through its 2 As, Pd1 shares edges with 2 La, and corners with 4 La and 8 Pd (Pd–As–Pd 72 to 123°). Through its 3 As, Pd2 shares edges with 4 La, and corners with 4 La and 12 Pd (Pd–As–Pd 72 to 130°).", "The relaxed crystal is itself among the listed phases, one from OQMD.", "No lower state came from starting with parallel spins."]}, "run_times": {"relaxation_and_ground_state": ["The learned potential PET-MAD, first guess at the structure, which DFT may not use (11 atoms): 12 s on 4 vCPUs (Intel Xeon).", "r²SCAN single point, 5 runs (11 atoms): from 18 s (45 k-points, spin-polarised) to 37 s (539 k-points) on 4 vCPUs (AMD EPYC), summing to 2.1 min.", "r²SCAN relaxation (11 atoms, 225 k-points, 6 steps): 13 s on 16 vCPUs (AMD EPYC).", "r²SCAN single point with band energies (11 atoms, 243 k-points, bands at 116 k-points): 16 s on 16 vCPUs (AMD EPYC).", "Together these used 17 vCPU-minutes."]}}